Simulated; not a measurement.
{"series": "Exchange of hydroxide, oxide or water for L, with a charge of 0, to give Sb(III) with 1 × L, at a net charge of 0", "what_changes": "the ligand L", "about": "These values are gathered from the members' own records, and the series may have further members that aren't given here. A pair of members is compared in the methods that have both. The methods disagree on it if two put it in opposite orders, each by more than any stated margin, and it's otherwise too close to tell if one is within that margin. Signs are counted likewise. A percentage is null where the mean size is within the margin. Agreement between methods doesn't show that they're right.", "quantities": [{"quantity": "log₁₀ K of exchange, with 12 outer waters", "methods_and_checks": ["Single points in def2-TZVPD and SMD water, with any CCSD(T) in a local approximation (DLPNO) and near its basis limit, on B3LYP-D4's structures and vibrations of the lowest forms that a learned potential proposed, at 25 °C. Any CCSD(T) has ωB97M-V's outer waters. All methods share their arrangements, which scatter by about 6 kJ/mol a solute, so small differences between members may be chance. We found too few measured constants of this sort to check it. As a rough guide, this is the check of our binding constants. Against 553 binding constants that were measured, or follow from measured constants, ωB97M-V's values with 12 outer waters were 2.5 powers of ten off on average (50% of their mean size), with a mean error of +1.8."], "members": [{"member": "1-hydroxyethane-1,1-diphosphonate, as C₂H₈O₇P₂", "note": "[Sb(OH)₃] + C₂H₈O₇P₂ ⇌ [Sb(C₂H₆O₇P₂)(OH)(H₂O)₂].", "ωB97M-V": 6.7, "PBE0-D3(BJ)": 3.9, "r²SCAN-D4": 2.9}, {"member": "L-tartrate, as C₄H₆O₆", "note": "[Sb(OH)₃] + C₄H₆O₆ ⇌ [Sb(C₄H₄O₆)(OH)(H₂O)₂].", "ωB97M-V": 6.2, "PBE0-D3(BJ)": 4.7, "r²SCAN-D4": 4.4}, {"member": "acetate, as C₂H₄O₂", "note": "[Sb(OH)₃] + C₂H₄O₂ ⇌ [Sb(C₂H₃O₂)(OH)₂(H₂O)].", "ωB97M-V": 1.2, "PBE0-D3(BJ)": -0.6, "r²SCAN-D4": -0.2}, {"member": "acetylacetonate, as C₅H₈O₂", "note": "[Sb(OH)₃] + C₅H₈O₂ ⇌ [Sb(C₅H₇O₂)(OH)₂] + H₂O.", "ωB97M-V": -1.8, "PBE0-D3(BJ)": -1.1, "r²SCAN-D4": -0.2, "CCSD(T)": -3.6}, {"member": "ammonia, as NH₃", "note": "[Sb(OH)₃] + NH₃ ⇌ [Sb(NH₃)(OH)₃].", "ωB97M-V": 0.6, "PBE0-D3(BJ)": -0.2, "r²SCAN-D4": -0.1, "CCSD(T)": -0.6}, {"member": "catecholate, as C₆H₆O₂", "note": "[Sb(OH)₃] + C₆H₆O₂ ⇌ [Sb(C₆H₄O₂)(OH)(H₂O)] + H₂O.", "ωB97M-V": 2.8, "PBE0-D3(BJ)": 2.4, "r²SCAN-D4": 2.2, "CCSD(T)": 2.8}, {"member": "citrate, as C₆H₈O₇", "note": "[Sb(OH)₃] + C₆H₈O₇ ⇌ [Sb(C₆H₆O₇)(OH)(H₂O)] + H₂O.", "ωB97M-V": 5.8, "PBE0-D3(BJ)": 5.2, "r²SCAN-D4": 4.1}, {"member": "ethylenediaminetetraacetate, as C₁₀H₁₆N₂O₈", "note": "[Sb(OH)₃] + C₁₀H₁₆N₂O₈ ⇌ [Sb(C₁₀H₁₃N₂O₈)] + 3 H₂O.", "ωB97M-V": 6.7, "PBE0-D3(BJ)": 8.4, "r²SCAN-D4": 5.3}, {"member": "fluoride, as HF", "note": "[Sb(OH)₃] + HF ⇌ [SbF(OH)₂(H₂O)].", "ωB97M-V": 4.0, "PBE0-D3(BJ)": 1.9, "r²SCAN-D4": 2.2, "CCSD(T)": 2.3}, {"member": "glycinate, as C₂H₅NO₂", "note": "[Sb(OH)₃] + C₂H₅NO₂ ⇌ [Sb(C₂H₄NO₂)(OH)₂(H₂O)]. Its record lists a doubt.", "ωB97M-V": -3.0, "PBE0-D3(BJ)": -5.0, "r²SCAN-D4": -5.4, "CCSD(T)": -4.8}, {"member": "hydroxylamine, as NH₂OH", "note": "[Sb(OH)₃] + NH₂OH ⇌ [Sb(NH₂OH)(OH)₃].", "ωB97M-V": 1.7, "PBE0-D3(BJ)": 1.4, "r²SCAN-D4": 1.1, "CCSD(T)": 0.4}, {"member": "malonate, as C₃H₄O₄", "note": "[Sb(OH)₃] + C₃H₄O₄ ⇌ [Sb(C₃H₂O₄)(OH)(H₂O)₂].", "ωB97M-V": 3.0, "PBE0-D3(BJ)": 1.5, "r²SCAN-D4": 1.6}, {"member": "oxalate, as C₂H₂O₄", "note": "[Sb(OH)₃] + C₂H₂O₄ ⇌ [Sb(C₂O₄)(OH)(H₂O)] + H₂O.", "ωB97M-V": 6.9, "PBE0-D3(BJ)": 5.6, "r²SCAN-D4": 5.5, "CCSD(T)": 6.3}, {"member": "phosphate, as H₃PO₄", "note": "[Sb(OH)₃] + H₃PO₄ + H₂O ⇌ [Sb(H₂PO₄)(OH)₂(H₂O)₂].", "ωB97M-V": 0.2, "PBE0-D3(BJ)": -2.9, "r²SCAN-D4": -3.6, "CCSD(T)": -1.6}, {"member": "silicate, as H₄SiO₄", "note": "[Sb(OH)₃] + H₄SiO₄ ⇌ [Sb(H₃SiO₄)(OH)₂] + H₂O.", "ωB97M-V": 1.7, "PBE0-D3(BJ)": 0.9, "r²SCAN-D4": 0.0, "CCSD(T)": 1.4}], "agreement": {"margin": 0.5, "all methods": {"on_each_member's_sign": {"agree": 9, "disagree": 2, "too_close_to_tell": 4}, "on_each_pair's_order": {"agree": 82, "disagree": 3, "too_close_to_tell": 20}}, "PBE0-D3(BJ) against ωB97M-V": {"on_each_member's_sign": {"agree": 12, "disagree": 1, "too_close_to_tell": 2}, "on_each_pair's_order": {"agree": 85, "disagree": 2, "too_close_to_tell": 18}, "mean_difference": -1.11, "mean_absolute_difference_as_percent_of_the_mean_size": 40.9, "mean_absolute_difference_in_changes_between_members_as_percent_of_their_mean_size": 38.8}, "r²SCAN-D4 against ωB97M-V": {"on_each_member's_sign": {"agree": 10, "disagree": 0, "too_close_to_tell": 5}, "on_each_pair's_order": {"agree": 85, "disagree": 2, "too_close_to_tell": 18}, "mean_difference": -1.53, "mean_absolute_difference_as_percent_of_the_mean_size": 49.9, "mean_absolute_difference_in_changes_between_members_as_percent_of_their_mean_size": 37.2}, "CCSD(T) against ωB97M-V": {"on_each_member's_sign": {"agree": 6, "disagree": 1, "too_close_to_tell": 2}, "on_each_pair's_order": {"agree": 33, "disagree": 0, "too_close_to_tell": 3}, "mean_difference": -1.17, "mean_absolute_difference_as_percent_of_the_mean_size": 46.3, "mean_absolute_difference_in_changes_between_members_as_percent_of_their_mean_size": 23.1}}}, {"quantity": "log₁₀ K of exchange, with no outer waters", "methods_and_checks": ["Single points in def2-TZVPD and SMD water, with any CCSD(T) in a local approximation (DLPNO) and near its basis limit, on B3LYP-D4's structures and vibrations of the lowest forms that a learned potential proposed, at 25 °C. Each species' form was chosen by ωB97M-V, allowing for outer waters, and so needn't be its lowest without them, or in another method. We found too few measured constants of this sort to check it. As a rough guide, this is the check of our binding constants. Against 553 binding constants that were measured, or follow from measured constants, ωB97M-V's values with no outer waters were 9.3 powers of ten off on average (185% of their mean size), with a mean error of +9.3."], "members": [{"member": "1-hydroxyethane-1,1-diphosphonate, as C₂H₈O₇P₂", "note": "[Sb(OH)₃] + C₂H₈O₇P₂ ⇌ [Sb(C₂H₆O₇P₂)(OH)(H₂O)] + H₂O.", "ωB97M-V": 7.3, "PBE0-D3(BJ)": 6.8, "r²SCAN-D4": 6.2, "LC-ωPBE-D3(BJ)": 7.8, "CCSD(T)": 6.5}, {"member": "L-tartrate, as C₄H₆O₆", "note": "[Sb(OH)₃] + C₄H₆O₆ ⇌ [Sb(C₄H₄O₆)(OH)(H₂O)] + H₂O.", "ωB97M-V": 2.6, "PBE0-D3(BJ)": 2.7, "r²SCAN-D4": 2.6, "LC-ωPBE-D3(BJ)": 2.8, "CCSD(T)": 2.1}, {"member": "acetate, as C₂H₄O₂", "note": "[Sb(OH)₃] + C₂H₄O₂ ⇌ [Sb(C₂H₃O₂)(OH)₂(H₂O)].", "ωB97M-V": -1.7, "PBE0-D3(BJ)": -1.8, "r²SCAN-D4": -1.4, "LC-ωPBE-D3(BJ)": -2.1, "CCSD(T)": -2.7}, {"member": "acetylacetonate, as C₅H₈O₂", "note": "[Sb(OH)₃] + C₅H₈O₂ ⇌ [Sb(C₅H₇O₂)(OH)₂] + H₂O.", "ωB97M-V": -3.4, "PBE0-D3(BJ)": -1.7, "r²SCAN-D4": -0.8, "LC-ωPBE-D3(BJ)": -4.7, "CCSD(T)": -5.2}, {"member": "ammonia, as NH₃", "note": "[Sb(OH)₃] + NH₃ ⇌ [Sb(NH₃)(OH)₃].", "ωB97M-V": -2.3, "PBE0-D3(BJ)": -1.7, "r²SCAN-D4": -1.4, "LC-ωPBE-D3(BJ)": -2.1, "CCSD(T)": -3.5}, {"member": "catecholate, as C₆H₆O₂", "note": "[Sb(OH)₃] + C₆H₆O₂ ⇌ [Sb(C₆H₄O₂)(OH)(H₂O)] + H₂O.", "ωB97M-V": 1.2, "PBE0-D3(BJ)": 1.4, "r²SCAN-D4": 1.6, "LC-ωPBE-D3(BJ)": 1.2, "CCSD(T)": 1.2}, {"member": "citrate, as C₆H₈O₇", "note": "[Sb(OH)₃] + C₆H₈O₇ ⇌ [Sb(C₆H₆O₇)(OH)] + 2 H₂O.", "ωB97M-V": 5.0, "PBE0-D3(BJ)": 4.7, "r²SCAN-D4": 3.9, "LC-ωPBE-D3(BJ)": 5.7, "CCSD(T)": 4.4}, {"member": "ethylenediaminetetraacetate, as C₁₀H₁₆N₂O₈", "note": "[Sb(OH)₃] + C₁₀H₁₆N₂O₈ ⇌ [Sb(C₁₀H₁₃N₂O₈)] + 3 H₂O.", "ωB97M-V": 12.9, "PBE0-D3(BJ)": 14.5, "r²SCAN-D4": 12.0, "LC-ωPBE-D3(BJ)": 14.4}, {"member": "fluoride, as HF", "note": "[Sb(OH)₃] + HF ⇌ [SbF(OH)₂(H₂O)].", "ωB97M-V": 5.3, "PBE0-D3(BJ)": 4.8, "r²SCAN-D4": 5.7, "LC-ωPBE-D3(BJ)": 5.2, "CCSD(T)": 3.6}, {"member": "glycinate, as C₂H₅NO₂", "note": "[Sb(OH)₃] + C₂H₅NO₂ ⇌ [Sb(C₂H₄NO₂)(OH)₂(H₂O)]. Its record lists a doubt.", "ωB97M-V": -2.9, "PBE0-D3(BJ)": -2.9, "r²SCAN-D4": -3.3, "LC-ωPBE-D3(BJ)": -3.3, "CCSD(T)": -4.7}, {"member": "hydroxylamine, as NH₂OH", "note": "[Sb(OH)₃] + NH₂OH ⇌ [Sb(NH₂OH)(OH)₃].", "ωB97M-V": -2.8, "PBE0-D3(BJ)": -2.0, "r²SCAN-D4": -1.7, "LC-ωPBE-D3(BJ)": -2.7, "CCSD(T)": -4.1}, {"member": "malonate, as C₃H₄O₄", "note": "[Sb(OH)₃] + C₃H₄O₄ ⇌ [Sb(C₃H₂O₄)(OH)(H₂O)] + H₂O.", "ωB97M-V": 0.3, "PBE0-D3(BJ)": 0.7, "r²SCAN-D4": 0.5, "LC-ωPBE-D3(BJ)": 0.5, "CCSD(T)": -0.7}, {"member": "oxalate, as C₂H₂O₄", "note": "[Sb(OH)₃] + C₂H₂O₄ ⇌ [Sb(C₂O₄)(OH)(H₂O)] + H₂O.", "ωB97M-V": 5.3, "PBE0-D3(BJ)": 5.3, "r²SCAN-D4": 5.1, "LC-ωPBE-D3(BJ)": 5.3, "CCSD(T)": 4.6}, {"member": "phosphate, as H₃PO₄", "note": "[Sb(OH)₃] + H₃PO₄ + H₂O ⇌ [Sb(H₂PO₄)(OH)₂(H₂O)₂].", "ωB97M-V": 1.5, "PBE0-D3(BJ)": 2.0, "r²SCAN-D4": 2.1, "LC-ωPBE-D3(BJ)": 1.2, "CCSD(T)": -0.4}, {"member": "silicate, as H₄SiO₄", "note": "[Sb(OH)₃] + H₄SiO₄ ⇌ [Sb(H₃SiO₄)(OH)₂] + H₂O.", "ωB97M-V": 0.4, "PBE0-D3(BJ)": 0.4, "r²SCAN-D4": 0.1, "LC-ωPBE-D3(BJ)": 0.5, "CCSD(T)": 0.1}], "agreement": {"margin": 0.5, "all methods": {"on_each_member's_sign": {"agree": 12, "disagree": 1, "too_close_to_tell": 2}, "on_each_pair's_order": {"agree": 88, "disagree": 7, "too_close_to_tell": 10}}, "PBE0-D3(BJ) against ωB97M-V": {"on_each_member's_sign": {"agree": 13, "disagree": 0, "too_close_to_tell": 2}, "on_each_pair's_order": {"agree": 92, "disagree": 0, "too_close_to_tell": 13}, "mean_difference": 0.3, "mean_absolute_difference_as_percent_of_the_mean_size": 13.3, "mean_absolute_difference_in_changes_between_members_as_percent_of_their_mean_size": 14.3}, "r²SCAN-D4 against ωB97M-V": {"on_each_member's_sign": {"agree": 13, "disagree": 0, "too_close_to_tell": 2}, "on_each_pair's_order": {"agree": 90, "disagree": 3, "too_close_to_tell": 12}, "mean_difference": 0.167, "mean_absolute_difference_as_percent_of_the_mean_size": 19.1, "mean_absolute_difference_in_changes_between_members_as_percent_of_their_mean_size": 20.5}, "LC-ωPBE-D3(BJ) against ωB97M-V": {"on_each_member's_sign": {"agree": 13, "disagree": 0, "too_close_to_tell": 2}, "on_each_pair's_order": {"agree": 96, "disagree": 0, "too_close_to_tell": 9}, "mean_difference": 0.0667, "mean_absolute_difference_as_percent_of_the_mean_size": 10.9, "mean_absolute_difference_in_changes_between_members_as_percent_of_their_mean_size": 12.5}, "CCSD(T) against ωB97M-V": {"on_each_member's_sign": {"agree": 11, "disagree": 0, "too_close_to_tell": 3}, "on_each_pair's_order": {"agree": 81, "disagree": 0, "too_close_to_tell": 10}, "mean_difference": -1.04, "mean_absolute_difference_as_percent_of_the_mean_size": 34.8, "mean_absolute_difference_in_changes_between_members_as_percent_of_their_mean_size": 17.1}}}, {"quantity": "the product's shortest bond from the centre to that ligand, in Å", "methods_and_checks": ["B3LYP-D4 in C-PCM water, with no outer waters. Each species' form was chosen by ωB97M-V, allowing for outer waters, and so needn't be its lowest without them, or in another method."], "members": [{"member": "1-hydroxyethane-1,1-diphosphonate, as C₂H₈O₇P₂", "note": "In [Sb(C₂H₆O₇P₂)(OH)(H₂O)].", "B3LYP-D4": 2.065}, {"member": "L-tartrate, as C₄H₆O₆", "note": "In [Sb(C₄H₄O₆)(OH)(H₂O)].", "B3LYP-D4": 2.046}, {"member": "acetate, as C₂H₄O₂", "note": "In [Sb(C₂H₃O₂)(OH)₂(H₂O)].", "B3LYP-D4": 2.149}, {"member": "acetylacetonate, as C₅H₈O₂", "note": "In [Sb(C₅H₇O₂)(OH)₂].", "B3LYP-D4": 2.11}, {"member": "ammonia, as NH₃", "note": "In [Sb(NH₃)(OH)₃].", "B3LYP-D4": 2.485}, {"member": "catecholate, as C₆H₆O₂", "note": "In [Sb(C₆H₄O₂)(OH)(H₂O)].", "B3LYP-D4": 2.059}, {"member": "citrate, as C₆H₈O₇", "note": "In [Sb(C₆H₆O₇)(OH)].", "B3LYP-D4": 2.018}, {"member": "ethylenediaminetetraacetate, as C₁₀H₁₆N₂O₈", "note": "In [Sb(C₁₀H₁₃N₂O₈)].", "B3LYP-D4": 2.192}, {"member": "fluoride, as HF", "note": "In [SbF(OH)₂(H₂O)].", "B3LYP-D4": 2.021}, {"member": "glycinate, as C₂H₅NO₂", "note": "In [Sb(C₂H₄NO₂)(OH)₂(H₂O)].", "B3LYP-D4": 2.157}, {"member": "hydroxylamine, as NH₂OH", "note": "In [Sb(NH₂OH)(OH)₃].", "B3LYP-D4": 2.63}, {"member": "malonate, as C₃H₄O₄", "note": "In [Sb(C₃H₂O₄)(OH)(H₂O)].", "B3LYP-D4": 2.084}, {"member": "oxalate, as C₂H₂O₄", "note": "In [Sb(C₂O₄)(OH)(H₂O)].", "B3LYP-D4": 2.111}, {"member": "phosphate, as H₃PO₄", "note": "In [Sb(H₂PO₄)(OH)₂(H₂O)₂].", "B3LYP-D4": 2.138}, {"member": "silicate, as H₄SiO₄", "note": "In [Sb(H₃SiO₄)(OH)₂].", "B3LYP-D4": 2.02}]}]}